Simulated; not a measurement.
{"material": "amorphous Si₅₈Al₁₅B₁₄Sr₁₃ oxynitride with 58% N", "nominal_atomic_percent": {"Al": 6.42, "B": 5.99, "N": 33.18, "O": 24.03, "Si": 24.82, "Sr": 5.56}, "how_its_cells_were_made": "The learned potential PET-MAD-S 1.6 cooled 6 melts of about 99 atoms (starting temperature 4000 to 4300 K) at 110 to 120 K/ps, with its pressure corrected to DFT's, to 45% of their starting temperature, and then to 300 K in a few ps. VASP, in r²SCAN+rVV10 without spin, then relaxed each glass's atoms and volume at 0 K. Springs kept the hot anions from pairing. So fast a quench leaves more disorder than a real glass has, and the composition may really crystallise or unmix.", "caution": "Some of these results are doubtful; see the notes after them.", "cell": "Number 5 of 6. One cell's values scatter about the glass's.", "atoms_in_the_cell": {"Al": 7, "B": 6, "N": 35, "O": 25, "Si": 26, "Sr": 6}, "structure": {"method": "A learned potential's quench, last relaxed in r²SCAN+rVV10 by our DFT code.", "cubic_cell_side_angstrom": 11.089, "positions_angstrom": {"Al": [[2.16, 2.46, 2.5], [1.54, 7.03, 4.44], [10.71, 0.38, 3.1], [8.31, 3.26, 5.33], [10.7, 0.23, 9.45], [8.44, 0.57, 0.93], [4.74, 1.21, 4.68]], "B": [[1.63, 5.26, 2.92], [8.6, 4.52, 10.9], [4.91, 9.69, 7.88], [6.05, 7.22, 10.78], [3.75, 9.75, 0.97], [7.42, 4.4, 3.04]], "N": [[5.07, 4.76, 7.74], [10.79, 0.73, 7.64], [5.8, 9.16, 3.24], [7.74, 3.41, 10.66], [6.5, 7.65, 0.92], [7.06, 9.42, 6.04], [7.69, 3.23, 3.64], [8.57, 9.47, 3.89], [10.82, 10.8, 4.75], [6.62, 0.65, 4.28], [7.12, 5.54, 2.47], [3.04, 3.67, 9.39], [2.73, 2.19, 0.74], [2.67, 4.29, 6.5], [5.04, 4.55, 4.99], [3.87, 1.04, 9.91], [9.24, 7.56, 1.95], [5.07, 10.15, 0.51], [10.34, 9.32, 6.62], [7.83, 9.95, 1.26], [9.46, 1.08, 10.55], [9.14, 4.62, 6.26], [1.89, 10.62, 6.59], [4.12, 9.21, 6.96], [5.59, 6.62, 9.74], [0.87, 6.49, 2.66], [2.65, 5.44, 3.93], [9.24, 2.87, 8.32], [0.46, 5.97, 5.73], [6.93, 1.6, 1.52], [7.07, 3.22, 6.72], [3.47, 8.78, 1.97], [5.72, 10.22, 8.78], [2.91, 8.37, 4.66], [3.85, 10.73, 4.49]], "O": [[1.28, 6.47, 10.45], [9.61, 5.72, 3.9], [2.59, 10.34, 0.4], [8.41, 5.81, 0.14], [0.2, 7.47, 8.26], [5.14, 3.31, 0.13], [4.75, 2.13, 6.25], [6.51, 6.99, 7.19], [1.16, 0.84, 9.99], [8.57, 8.24, 8.2], [6.45, 1.2, 10.14], [10.45, 10.03, 1.96], [0.38, 3.09, 6.53], [8.82, 7.24, 5.84], [3.32, 2.66, 3.96], [10.81, 8.08, 4.15], [1.46, 4.08, 2.28], [2.79, 6.28, 8.28], [0.67, 4.94, 8.28], [9.89, 4.03, 10.63], [0.91, 1.34, 2.61], [9.05, 1.05, 2.67], [9.24, 1.87, 5.78], [10.52, 9.59, 9.43], [7.69, 5.2, 8.61]], "Si": [[10.36, 6.87, 3.06], [3.06, 9.8, 5.77], [10.17, 8.64, 8.16], [8.26, 4.1, 7.59], [5.27, 0.04, 10.11], [6.97, 9.93, 4.42], [0.26, 10.73, 6.38], [7.87, 6.63, 1.43], [3.41, 4.17, 4.83], [2.46, 0.76, 10.91], [10.21, 2.17, 7.04], [7.5, 1.59, 3.1], [9.81, 5.96, 5.54], [9.02, 9.27, 2.24], [6.51, 2.44, 0.17], [3.4, 4.69, 8.12], [6.26, 9.35, 1.51], [6.22, 5.88, 8.4], [7.72, 8.06, 6.78], [1.22, 6.4, 8.87], [9.13, 2.62, 10.0], [3.97, 9.31, 3.51], [0.95, 4.63, 6.66], [9.96, 9.35, 4.93], [3.8, 2.71, 10.53], [5.5, 3.67, 6.37]], "Sr": [[2.45, 1.62, 7.67], [1.09, 4.12, 10.97], [4.25, 6.91, 6.26], [7.31, 0.59, 7.27], [4.76, 6.37, 2.69], [1.01, 8.43, 0.77]]}}, "density": {"method": "The volume that VASP's r²SCAN+rVV10 gave after the learned potential's quench.", "known_error": "It was 4% from the measured density (root mean square) in 45 oxide glasses and dense films.", "g_per_cm3": 2.92}, "thermal_conductivity": {"method": "Calculated by the harmonic theory of Allen and Feldman, in r²SCAN+rVV10 without spin, by our plane-wave PAW DFT code. That relaxed the cell's atoms again at its volume, to 0.003 eV/Å, and found its force constants by perturbation theory, at 500 eV and Γ. They were interpolated to 4×4×4 wavevectors, with the long-ranged forces of the Born charges. A mode's diffusivity sums its couplings to the others by the heat flux, and we gave that sum's delta function a Gaussian's standard deviation of 1.5 meV, which is four spacings of the lower half of the modes. The modes have Bose–Einstein statistics, and the structure is frozen at every temperature. Anharmonicity, the long free paths of sound waves, any electrons' heat and a film's interfaces are left out.", "known_error": "It usually reads low, and it failed its check on films. For about 55 bulk oxide glasses at room temperature, it gave a median 0.8 of the measured value, and 0.65 to 1.1 for eight in ten. About a quarter of those were measured as diffusivities, which we multiplied by our own heat capacities. For 19 oxide and nitride films the median was 0.8 too, but that range was 0.5 to 1.6, and it predicted the changes between one laboratory's films no better than assuming none. In–Zn and In–Ga–Zn oxides read 0.45 to 0.75, and no oxide of Hf or Zr could be checked. Other temperatures are nearly unchecked, and the cold values can be much lower still, as Si₃N₄'s was at 100 K.", "at_300_k_w_per_m_k": 0.887, "along_x_y_and_z_at_300_k_w_per_m_k": [0.924, 0.926, 0.809], "by_temperature_w_per_m_k": {"100 K": 0.367, "150 K": 0.558, "200 K": 0.701, "250 K": 0.807, "300 K": 0.887, "400 K": 0.992, "500 K": 1.06, "600 K": 1.1}}, "dielectric_response": {"method": "Perturbation theory in r²SCAN+rVV10 by our DFT code, on a shifted 2×2×2 mesh, with the ions' part from the harmonic modes at Γ. One soft mode can dominate that part in a cell.", "known_error": "These weren't themselves checked against measurements. In 356 oxide cells both constants were a median 2% above those of a method in VASP, whose static constant erred by about 25% against measured oxides. That one was 1.6 to 1.8 times too high for five of nine films with much La or Zr, and only 0.4 to 0.6 of the four highest measured constants, those of Nb₂O₅, SrTa₂O₆, LaLuO₃ and a bismuth borate.", "electronic_dielectric_constant": 3.19, "static_dielectric_constant": 8.0, "mean_born_charges_e": {"Al": 2.71, "B": 1.88, "N": -2.25, "O": -1.9, "Si": 3.13, "Sr": 2.47}}, "notes_on_the_results": {"caution": ["In this cell, as last relaxed in r²SCAN+rVV10 by our DFT code, boron has only two neighbours within 2 Å at 3 of 6 sites. The learned potential's fast quench often leaves such atoms, which a real glass needn't have. In r²SCAN+rVV10, cells with them typically have a harmonic mode at 1,800 to 2,100 cm⁻¹, which cells without them lack."]}, "run_times": ["r²SCAN+rVV10 relaxation, perturbation theory with a field and Allen–Feldman sums in our DFT code (105 atoms): 392 s on 16 vCPUs (AMD EPYC)."]}